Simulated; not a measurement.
{"material": "amorphous Ta₀.₈Y₀.₂O₂.₃ on monolayer WS₂", "family": "amorphous insulators on monolayer channels", "design": {"channel": "WS2", "host": "Ta", "guest": "Y", "share": 0.2, "nitrogen": 0}, "what": "one cell of amorphous Ta₀.₈Y₀.₂O₂.₃", "formula": "Ta24Y6O69", "method": "Quenched from the melt with the learned potential PET-MAD, which also gave the vibrations, and relaxed with its cell in r²SCAN (our DFT code). The gap with vibrations is from one snapshot, so its difference from the gap at rest is noisy. A gap is at Γ. It passes over one filled level for every 20 anions, and up to as many empty ones that are spread over fewer than ten atoms. The optical permittivity is from r²SCAN in VASP.", "check_against_measurements": {"summary": "This method failed its check, against 20 barriers for holes by photoemission on MoS₂ and WS₂ of one or more layers. A change of insulator was 1.31 eV off (root mean square), where 0.5 was allowed and predicting no change gives 1.28. The values were 1.0 eV off, and the worst, one each of TiO₂ and ZnO, 2.5 eV. Three changes of channel on silica were 0.95 eV off, against 0.57. Six conduction edges by internal photoemission were from 0.4 eV too low to 1.4 eV too high. These figures are from before hydrogen was tethered to the anions in the melt. The channel's gap, which the barrier for electrons subtracts, is unchecked, as are the density, the permittivity and the bonds.", "properties": {}}, "caveats": ["By our own rule, a cell is partly crystallised if its cations' strongest Bragg peak is over half a perfect crystal's. Glassy ones have 0.15 to 0.4 of it, and some lie between.", "The hybrid's gaps of these glasses can miss those of real films by about 2 eV either way. Silica's is 9.9 eV against a measured 8.9 (Afanas'ev and Stesmans, 2000)."], "quench_ps": 14.1, "partly_crystallised": false, "density_g_cm3": 7.351, "optical_permittivity_zz": 4.215, "gap_ev": {"r2scan": 4.0, "hse06": 5.084, "dielectric_dependent_pbe0": 5.732, "dielectric_dependent_pbe0_with_vibrations": 5.415}, "cations": {"Ta": {"anions_around": 5.875, "median_bond_angstrom": 1.976}, "Y": {"anions_around": 7.0, "median_bond_angstrom": 2.301}}, "largest_force_left_ev_angstrom": 0.794, "structure_from_learned_potential": {"lattice_angstrom": [[11.312, 0.0, 0.0], [0.0, 11.312, 0.0], [0.0, 0.0, 11.312]], "sites_fractional": [["Ta", 0.4117, 0.0289, 0.2092], ["O", 0.0819, 0.0846, 0.2333], ["O", 0.8159, 0.3801, 0.3477], ["O", 0.097, 0.3948, 0.9217], ["Ta", 0.3352, 0.6933, 0.104], ["Ta", 0.741, 0.9313, 0.6395], ["Y", 0.1538, 0.3625, 0.7377], ["Ta", 0.5727, 0.2287, 0.009], ["O", 0.2768, 0.0411, 0.0838], ["O", 0.3353, 0.8867, 0.7753], ["O", 0.4793, 0.6167, 0.064], ["Ta", 0.3806, 0.2889, 0.3855], ["O", 0.7789, 0.9191, 0.8079], ["O", 0.7503, 0.79, 0.0168], ["O", 0.0194, 0.0138, 0.699], ["Y", 0.6672, 0.4651, 0.4918], ["Ta", 0.6608, 0.8162, 0.8729], ["O", 0.7261, 0.2072, 0.9671], ["Ta", 0.398, 0.1799, 0.7459], ["O", 0.4087, 0.7985, 0.4242], ["O", 0.5202, 0.8866, 0.9204], ["O", 0.4067, 0.8686, 0.1162], ["O", 0.7782, 0.6085, 0.3787], ["O", 0.7807, 0.1015, 0.6423], ["O", 0.7375, 0.977, 0.1623], ["Ta", 0.939, 0.1435, 0.6389], ["O", 0.1591, 0.5771, 0.7585], ["O", 0.5849, 0.4627, 0.7084], ["Y", 0.901, 0.2943, 0.9803], ["Ta", 0.9072, 0.2435, 0.3204], ["Ta", 0.2474, 0.7772, 0.3525], ["O", 0.381, 0.1919, 0.2501], ["O", 0.5204, 0.3321, 0.455], ["O", 0.3774, 0.6658, 0.2657], ["Ta", 0.0795, 0.526, 0.0148], ["Ta", 0.8456, 0.8506, 0.14], ["O", 0.9776, 0.2669, 0.7338], ["Ta", 0.2854, 0.6982, 0.7761], ["O", 0.1965, 0.6327, 0.4152], ["O", 0.2301, 0.5623, 0.0773], ["Ta", 0.1012, 0.0398, 0.0754], ["O", 0.0029, 0.6435, 0.5895], ["O", 0.5083, 0.089, 0.0688], ["O", 0.7433, 0.5156, 0.1244], ["O", 0.18, 0.9674, 0.9123], ["O", 0.6477, 0.9472, 0.4957], ["Ta", 0.5807, 0.4817, 0.1059], ["O", 0.0002, 0.5524, 0.3466], ["O", 0.6314, 0.8019, 0.2991], ["O", 0.9808, 0.9175, 0.0735], ["O", 0.1084, 0.8561, 0.4089], ["O", 0.7919, 0.4803, 0.6345], ["Y", 0.9455, 0.7387, 0.4312], ["O", 0.2845, 0.2, 0.4792], ["O", 0.2209, 0.1541, 0.733], ["Ta", 0.8543, 0.5412, 0.2505], ["Ta", 0.4818, 0.4375, 0.8334], ["O", 0.8573, 0.4476, 0.8724], ["O", 0.5294, 0.254, 0.8341], ["O", 0.562, 0.5353, 0.2691], ["O", 0.3004, 0.9642, 0.318], ["O", 0.9719, 0.464, 0.1218], ["O", 0.0255, 0.6521, 0.9301], ["O", 0.8522, 0.8779, 0.3198], ["O", 0.9913, 0.1579, 0.4833], ["O", 0.1238, 0.8044, 0.746], ["Ta", 0.3575, 0.9358, 0.9559], ["O", 0.634, 0.663, 0.8305], ["Ta", 0.0124, 0.6772, 0.7446], ["Ta", 0.1348, 0.4657, 0.4063], ["O", 0.4559, 0.3781, 0.0026], ["Ta", 0.7074, 0.9761, 0.3331], ["O", 0.5466, 0.0263, 0.3017], ["Ta", 0.1833, 0.9812, 0.7369], ["O", 0.8493, 0.6704, 0.7764], ["O", 0.2896, 0.4225, 0.3477], ["O", 0.3826, 0.5727, 0.8361], ["Y", 0.4425, 0.8919, 0.5921], ["O", 0.6035, 0.3179, 0.1495], ["O", 0.3546, 0.7125, 0.6366], ["Y", 0.1585, 0.0548, 0.415], ["O", 0.5687, 0.6288, 0.4979], ["O", 0.8886, 0.2352, 0.165], ["O", 0.0415, 0.1578, 0.9884], ["O", 0.1286, 0.4209, 0.5589], ["O", 0.2988, 0.7651, 0.9475], ["O", 0.8598, 0.8462, 0.5747], ["O", 0.8992, 0.6956, 0.1932], ["Ta", 0.531, 0.6867, 0.3527], ["O", 0.386, 0.084, 0.8772], ["O", 0.7915, 0.1188, 0.3638], ["Ta", 0.7467, 0.5285, 0.7849], ["O", 0.2014, 0.7729, 0.1922], ["O", 0.6315, 0.4655, 0.9267], ["O", 0.3523, 0.3509, 0.7408], ["O", 0.2423, 0.9646, 0.5829], ["O", 0.4642, 0.0882, 0.6341], ["O", 0.6024, 0.8508, 0.6976], ["O", 0.0573, 0.3273, 0.3389]]}, "structure_after_r2scan": {"lattice_angstrom": [[10.994, -0.207, 0.086], [-0.207, 10.894, -0.161], [0.086, -0.161, 11.286]], "sites_fractional": [["Ta", 0.4311, 0.0378, 0.2185], ["O", 0.0756, 0.0924, 0.2516], ["O", 0.8317, 0.3572, 0.3356], ["O", 0.1009, 0.4247, 0.9338], ["Ta", 0.3122, 0.7103, 0.1052], ["Ta", 0.7733, 0.9193, 0.6507], ["Y", 0.1726, 0.4031, 0.7552], ["Ta", 0.5562, 0.2297, 0.9603], ["O", 0.2853, 0.0538, 0.1002], ["O", 0.3383, 0.9107, 0.7795], ["O", 0.449, 0.611, 0.07], ["Ta", 0.4119, 0.3159, 0.4038], ["O", 0.8022, 0.8786, 0.8132], ["O", 0.7333, 0.747, 0.0031], ["O", 0.0188, 0.057, 0.6925], ["Y", 0.7005, 0.4691, 0.5118], ["Ta", 0.649, 0.7842, 0.8629], ["O", 0.7188, 0.2136, 0.932], ["Ta", 0.4111, 0.2021, 0.7036], ["O", 0.4049, 0.7957, 0.4347], ["O", 0.5382, 0.8974, 0.9159], ["O", 0.4136, 0.8779, 0.1237], ["O", 0.7853, 0.5978, 0.3793], ["O", 0.7821, 0.0942, 0.6619], ["O", 0.7467, 0.94, 0.1477], ["Ta", 0.9251, 0.1976, 0.648], ["O", 0.1197, 0.6042, 0.7424], ["O", 0.6082, 0.488, 0.6955], ["Y", 0.9164, 0.2757, 0.9766], ["Ta", 0.9307, 0.2116, 0.301], ["Ta", 0.2398, 0.8015, 0.3609], ["O", 0.3972, 0.2068, 0.2732], ["O", 0.5647, 0.3317, 0.4611], ["O", 0.341, 0.6661, 0.2695], ["Ta", 0.0196, 0.5498, 0.0092], ["Ta", 0.8579, 0.8148, 0.1084], ["O", 0.996, 0.2788, 0.7755], ["Ta", 0.2601, 0.7145, 0.7837], ["O", 0.1654, 0.6607, 0.4392], ["O", 0.1744, 0.6108, 0.0689], ["Ta", 0.1114, 0.0433, 0.0876], ["O", 0.944, 0.6025, 0.5964], ["O", 0.5037, 0.0852, 0.0607], ["O", 0.7163, 0.52, 0.1443], ["O", 0.1945, 0.9924, 0.9174], ["O", 0.7282, 0.8941, 0.4859], ["Ta", 0.5563, 0.4773, 0.1027], ["O", 0.0052, 0.5486, 0.3346], ["O", 0.6172, 0.7727, 0.2938], ["O", 0.9899, 0.9133, 0.0555], ["O", 0.1005, 0.8857, 0.4206], ["O", 0.8091, 0.3608, 0.66], ["Y", 0.9564, 0.7253, 0.437], ["O", 0.3309, 0.221, 0.5167], ["O", 0.2383, 0.1758, 0.7457], ["Ta", 0.8537, 0.5099, 0.2489], ["Ta", 0.4762, 0.4764, 0.817], ["O", 0.876, 0.46, 0.9067], ["O", 0.544, 0.2867, 0.7888], ["O", 0.5102, 0.5, 0.267], ["O", 0.3115, 0.9816, 0.3354], ["O", 0.9522, 0.4266, 0.1199], ["O", 0.9792, 0.6813, 0.9082], ["O", 0.8663, 0.827, 0.2851], ["O", 0.9922, 0.1854, 0.4953], ["O", 0.1115, 0.8258, 0.7465], ["Ta", 0.378, 0.9666, 0.9565], ["O", 0.5348, 0.6547, 0.8406], ["Ta", 0.9689, 0.6998, 0.7319], ["Ta", 0.136, 0.4696, 0.4194], ["O", 0.438, 0.3843, 0.9643], ["Ta", 0.7245, 0.9357, 0.319], ["O", 0.5693, 0.0174, 0.3086], ["Ta", 0.1752, 0.0021, 0.7426], ["O", 0.7911, 0.6367, 0.7686], ["O", 0.3087, 0.4513, 0.3984], ["O", 0.3168, 0.5563, 0.8356], ["Y", 0.4437, 0.8903, 0.6056], ["O", 0.5724, 0.307, 0.1163], ["O", 0.3488, 0.7118, 0.6513], ["Y", 0.1656, 0.0812, 0.4386], ["O", 0.5583, 0.605, 0.4905], ["O", 0.8836, 0.1932, 0.151], ["O", 0.075, 0.173, 0.0067], ["O", 0.1111, 0.4146, 0.5672], ["O", 0.3055, 0.7855, 0.9481], ["O", 0.9138, 0.827, 0.6157], ["O", 0.9212, 0.6532, 0.1417], ["Ta", 0.5036, 0.6643, 0.3548], ["O", 0.4254, 0.1185, 0.8678], ["O", 0.8213, 0.0824, 0.354], ["Ta", 0.757, 0.4675, 0.7911], ["O", 0.191, 0.811, 0.2017], ["O", 0.6357, 0.463, 0.9211], ["O", 0.3721, 0.3821, 0.6988], ["O", 0.2488, 0.9822, 0.5912], ["O", 0.4966, 0.0861, 0.6233], ["O", 0.6194, 0.8399, 0.6891], ["O", 0.0832, 0.3241, 0.3337]]}, "run_times": ["r²SCAN and HSE06 on the channel in our DFT code, 2 runs (3 to 12 atoms): 22 to 28 s each on 16 vCPUs (AMD EPYC, Intel Xeon).", "melt, quench and vibrations of the glass with PET-MAD, 6 runs (99 atoms): 1,159 to 2,492 s each on 4 vCPUs (AMD EPYC, Intel Xeon).", "r²SCAN relaxation of the glass in our DFT code, 6 runs (99 atoms): 208 to 518 s each on 16 vCPUs (AMD EPYC, Intel Xeon).", "levels of the glass in our DFT code, once with HSE06 and twice with dielectric-dependent PBE0, 6 runs (99 atoms): 199 to 825 s each on 16 vCPUs (AMD EPYC, Intel Xeon).", "melt and quench of the film with PET-MAD, 16 runs (124 atoms): 1,203 to 2,579 s each on 4 vCPUs (AMD EPYC, Intel Xeon).", "relaxation of the sheet on the film with PET-MAD and D3, 16 runs (160 atoms): 367 to 577 s each on 4 vCPUs (AMD EPYC, Intel Xeon).", "r²SCAN+rVV10 relaxation of the stack in our DFT code, 16 runs (160 atoms): 64 to 126 s each on 16 vCPUs (AMD EPYC, Intel Xeon)."]}